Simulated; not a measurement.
{"formula": "Cu(NO3)2", "space_group": "Pmn2_1", "property": "orbital make-up of the electronic states", "method": {"name": "r²SCAN, with Löwdin's projections of the states", "program": "our DFT code", "known_error": "In our tests on 61 crystals, our DFT code and VASP agreed within 0.05 eV on a centre and 1 point on a share nine times in ten, but another choice of orbitals often changes a share by 10 to 60% of itself, and typically moves a centre by 0.1 eV, or by 0.3 for an early metal's d and 0.7 for a metal's p."}, "notes": ["Our DFT code projects the states on free atoms' orbitals, made orthogonal by Löwdin's method, and our own script averages over energy, so counts and shares are approximate.", "A shell's centre is the mean energy of the middle 80% of its filled states, over all its element's atoms, and its marks are the means around their 10% and 90% points. Its count includes its share of the bonds, so a formally empty shell has one too.", "What a shell has below the lowest energy that is counted, as in the 2s bands of N, O and F, is left out, so its count can be short.", "Energies are from the valence-band top, and states are counted down to −12 eV. A shell may have gaps between its marks, so its centre is a mean and needn't be a level. Weight in a distant band can pull a mark far out, and the centre too.", "The shares of the highest filled and the lowest empty state are means over any states that are degenerate with them. Those within 0.3 eV can differ, since a flatter band nearby can outweigh that state.", "The rest of the states lies in shells that aren't named, such as most elements' outer s, or in no orbital, as between the atoms. Most metals' empty p shells aren't projected on, so their neighbours' counts and shares take in part of that weight.", "The remaining notes are on the crystal's structure and ground state.", "r²SCAN can choose the wrong magnetic order, or give one to a crystal that really has none."], "caution": "The crystal's structure or ground state is in some doubt; see the notes after the results.", "structure": {"cell": {"a": 11.124, "b": 5.077, "c": 8.361}, "sites": [["Cu", "4b", 0.249, 0.2259, 0], ["N", "2a", 0, 0.2296, 0.0412], ["N", "2a", 0, 0.7812, 0.4735], ["N", "4b", 0.2105, 0.23, 0.67], ["O", "2a", 0, 0.0483, 0.9463], ["O", "2a", 0, 0.6658, 0.6002], ["O", "4b", 0.0962, 0.332, 0.0951], ["O", "4b", 0.096, 0.8489, 0.401], ["O", "4b", 0.2015, 0.3799, 0.7896], ["O", "4b", 0.2118, 0.3202, 0.5339], ["O", "4b", 0.2182, 0.9838, 0.6949]], "relaxed_in": "r²SCAN", "starting_structure": "a calculated one from the Materials Project"}, "values": {"filled_shells": {"Cu 3d": {"electrons_per_atom": 9.3, "centre_eV": -2.08, "lower_mark_eV": -4.2, "upper_mark_eV": -0.8}, "N 2p": {"electrons_per_atom": 1.8, "centre_eV": -8.49, "lower_mark_eV": -9.0, "upper_mark_eV": -7.9}, "O 2p": {"electrons_per_atom": 4.5, "centre_eV": -4.07, "lower_mark_eV": -9.2, "upper_mark_eV": -1.2}}, "shares_within_0.3_eV_of_the_valence_band_top_percent": {"O 2p": 57, "Cu 3d": 41, "the rest": 3}, "shares_within_0.3_eV_of_the_conduction_band_bottom_percent": {"Cu 3d": 62, "O 2p": 33, "N 2p": 1, "the rest": 4}, "shares_of_the_highest_filled_state_percent": {"O 2p": 49, "Cu 3d": 48, "the rest": 3}, "shares_of_the_lowest_empty_state_percent": {"Cu 3d": 65, "O 2p": 30, "N 2p": 1, "the rest": 4}}, "ground_state": {"method": "r²SCAN", "program": "our DFT code", "energy_above_hull_meV_per_atom": 0, "magnetic_order": "antiferromagnetic"}, "notes_on_the_results": {"notes": ["The remaining notes are on the crystal's structure and ground state.", "Without a U, the gap in r²SCAN of a compound with moments on an open d shell can be several times too narrow."]}, "run_times": {"this_property": ["Our DFT code, r²SCAN single point with density of states (36 atoms, 45 k-points, 385-point k-mesh for the density of states, spin-polarised): 4.0 min on 16 vCPUs (AMD EPYC)."]}}